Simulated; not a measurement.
{"formula": "RbCr2Cl6", "space_group": "P-31m", "property": "magnetic ground state among collinear orders", "method": {"name": "r²SCAN+U+rVV10 (U = 1 eV on Cr)", "program": "dft", "known_error": "On oxides and halides with a U in our tests, it told rightly whether a magnet has a net moment or is an antiferromagnet in 158 of 184, missed measured ordered moments by 0.3 μB on average, and gave an order to 10 of 11 that really have none. Its competing phases and elements may have used any of our builds. Put on one zero, their energies agreed within 0.13 meV per atom in nine of ten, but about one magnetic run in fifty ended in another state."}, "notes": ["The moments are spins alone, and a site's is that within a sphere whose radius is about 0.4 of its atom's shortest bond.", "In our tests on five chlorides and bromides, the gap in r²SCAN with a U was up to 1.5 eV too narrow."], "caution": "Some of these results are doubtful; see the notes after them.", "structure": {"cell": {"a": 6.308, "c": 7.226}, "sites": [["Rb", "1a", 0, 0, 0], ["Cr", "2d", "1/3", "2/3", 0.5], ["Cl", "6k", 0.3689, 0, 0.3104]], "relaxed_in": "r²SCAN+U+rVV10 (U = 1 eV on Cr)", "starting_structure": "a calculated one from the Alexandria database"}, "values": {"magnetic_order": "ferromagnetic", "kind_of_order_is_decided_in_this_method": false, "net_moment_μB_per_formula_unit": 7.0, "magnetisation_T": 0.33, "site_moments_μB": {"Cr": 3.14}, "list_of_orders": [{"order": "spins opposed in none of the Cr–Cr pairs at 3.57 Å, all at 7.23 Å and none at 7.30 Å", "energy_meV_per_magnetic_atom": 0.0}, {"order": "parallel spins", "energy_meV_per_magnetic_atom": 0}, {"order": "spins opposed in half of the Cr–Cr pairs at 3.57 Å, none at 7.23 Å and none at 7.30 Å", "energy_meV_per_magnetic_atom": 0.5}, {"order": "spins opposed in half of the Cr–Cr pairs at 3.57 Å, all at 7.23 Å and all at 7.30 Å", "energy_meV_per_magnetic_atom": 0.5}, {"order": "spins opposed in all of the Cr–Cr pairs at 3.57 Å, all at 7.23 Å and none at 7.30 Å", "energy_meV_per_magnetic_atom": 1.0}]}, "ground_state": {"method": "r²SCAN+U+rVV10", "program": "dft", "energy_above_hull_meV_per_atom": 52}, "notes_on_the_results": {"notes": ["By their coarse meshes of k-points, the list's energies can be several meV off.", "The magnetic order is undecided, since the lowest states are too close to rank with confidence. One of them has opposed spins and no net moment, and the values are for another.", "This is the lowest state found from 14 collinear starts. The list's distances and energies, per Cr, are from rougher runs with fewer k-points, on the structure relaxed from parallel spins. With the full k-points, and relaxed only where that promised a gain, the best other state lies within 0.1 meV per Cr of it. The list leaves out further states, from +0.5 up.", "In its magnetic order, a distortion strains the crystal by up to 1.5% and shifts atoms by up to 0.08 Å, which is averaged out in the structure that is given. Before that averaging, Cr has 6 Cl (2 at 2.37, 2 at 2.45 and 2 at 2.46 Å).", "The electrons with a U may settle in several states, and this is the lowest that a search found in this cell. A run that starts from free atoms' orbitals, with high parallel spins, ends instead in a metal. That lies 12 meV per atom above the lowest state that a search of the orbitals finds, with both on a starting guess that a learned potential had relaxed and DFT hadn't."]}}